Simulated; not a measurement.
{"formula": "Y3IrCu2Al3", "space_group": "P-62m", "property": "Mössbauer parameters", "of": {"nucleus": "193Ir"}, "method": {"name": "r²SCAN", "program": "dft", "known_error": "These runs use's own PAW data, which differ from the ground state's."}, "notes": ["Spin–orbit coupling is left out, which can move the gradients at and beside Ir. In our tests it moved some heavy elements' by next to nothing, and Bi's in Bi₂Se₃ by over half."], "values": {"sites": {"Ir": {"isomer_shift_mm_per_s": 1.11, "quadrupole_splitting_mm_per_s": -2.53, "Vzz_1e21_V_per_m2": -16.4, "asymmetry": 0, "Vzz_axis": "along c"}}}, "structure": {"cell": {"a": 6.968, "c": 4.129}, "sites": [["Y", "3f", 0.4176, 0, 0], ["Ir", "1a", 0, 0, 0], ["Cu", "2d", "1/3", "2/3", 0.5], ["Al", "3g", 0.7695, 0, 0.5]], "relaxed_in": "r²SCAN", "starting_structure": "a calculated one from the Open Quantum Materials Database"}, "ground_state": {"method": "r²SCAN", "program": "dft", "energy_above_hull_meV_per_atom": 38, "magnetic_order": "none"}, "notes_on_the_results": {"notes": ["The parameters are for atoms at rest. Velocities are for the γ ray of 73 keV. The splitting has the sign of eQVzz, for the ground level's tabulated quadrupole moment Q of +751 mb (Stone, IAEA, INDC(NDS)-0833, 2021).", "By Löwdin's projections in the DFT code, Ir's d orbitals hold 8.14 electrons, and dxy + dx²−y² − (dxz + dyz)/2 − dz² is +0.05, with z along the axis of Vzz. These counts move charge from anions to cations, so they compare only between sites with like neighbours, and to about 0.03 electron. A positive imbalance makes Vzz more positive, but uneven p orbitals, which aren't counted, often outweigh it.", "The isomer shift is against Ir metal, from the density at the nucleus by a straight line that is fitted to the measured shifts of 7 sites. So few sites make the known error itself unsure, and five of them are complex ions, which we calculated in salts of our own choice."]}, "run_times": {"this_property": ["r²SCAN single point with electric field gradients (9 atoms, 2,880 k-points): 69 s on 4 vCPUs (Intel Xeon).", "r²SCAN single point with electric field gradients on a coarser k-mesh as a check (9 atoms, 1,296 k-points): 45 s on 4 vCPUs (Intel Xeon).", "r²SCAN single point (9 atoms, 588 k-points): 21 s on 4 vCPUs (AMD EPYC).", "Together these used 9.0 vCPU-minutes."]}}